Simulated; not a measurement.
{"formula": "Pd4Cu3Sb", "space_group": "Pmma", "property": "optical response and colour of a metal", "method": {"name": "r²SCAN", "program": "dft", "known_error": "In our tests on 21 metals, its reflectance near 633 nm missed the measured one by 4 percentage points in the median, but by 19 to 28 in copper, TiN and AuAl₂, and in an earlier test by 38 in VN."}, "notes": ["The spectrum is that of independent particles, without local fields or spin–orbit coupling. The free electrons' damping isn't calculated, but taken as 0.1 eV. The transitions between bands are smeared by 0.1 eV, and their lifetimes, which would smooth peaks and dips, are left out.", "A reflectance is a flat surface's at normal incidence, and the colour is that of its mirror reflection in daylight. They and ε are means over polarisations. The film is free-standing and has that mean ε, and the sunlight is AM1.5G. The sphere is far smaller than the wavelength, and a value for a range is a mean over photon energy.", "r²SCAN puts the filled d bands of Cu too high, so any transitions from them begin too low, in a true metal by some tenths of an eV.", "The lowest plasmon is taken as the first energy at which ε₁ rises through zero with an ε₂ under 2, or under 5 if that zero is sharp."], "structure": {"cell": {"a": 8.936, "b": 5.654, "c": 4.546}, "sites": [["Pd", "4g", 0, 0.2438, 0], ["Pd", "4k", 0.25, 0.2458, 0.4037], ["Cu", "2c", 0, 0, 0.5], ["Cu", "2e", 0.25, 0, 0.9008], ["Cu", "2f", 0.25, 0.5, 0.9117], ["Sb", "2d", 0, 0.5, 0.5]], "relaxed_in": "r²SCAN", "starting_structure": "a calculated one from the Alexandria database"}, "values": {"unscreened_plasma_energy_of_free_electrons_eV": 4.56, "least_unscreened_plasma_energy_over_polarisations_eV": 4.38, "polarisation_of_plasmon_and_onset": "along c", "lowest_plasmon_eV": null, "interband_onset_eV": null, "reflectance_percent": {"450 nm": 53, "550 nm": 56, "633 nm": 61, "650 nm": 62}, "permittivity_at_633_nm": {"ε1": -7.4, "ε2": 17}, "interband_ε2": {"0.5 eV": 53, "0.75 eV": 50, "1 eV": 43, "1.25 eV": 30, "1.5 eV": 25, "2 eV": 16, "3 eV": 10, "5 eV": 5.5}, "plasmonic_quality_−ε1/ε2_at_633_nm": 0.43, "colour_CIELAB": {"L*": 80, "a*": 2, "b*": 4, "C*": 5}, "sunlight_absorbed_by_an_opaque_piece_percent": 37, "daylight_through_a_10_nm_film_percent": 29, "width_of_hyperbolic_range_eV": 0.0, "absorption_of_a_small_sphere_in_water_um2_per_um3": {"400 to 700 nm": 20, "700 to 1350 nm": 4.8}, "mean_interband_ε2_from_800_to_2500_nm": 39}, "ground_state": {"method": "r²SCAN", "program": "dft", "energy_above_hull_meV_per_atom": 23, "magnetic_order": "none"}, "notes_on_the_results": {"notes": ["The free electrons' plasma energy is 4.56 eV (4.4 along a, 4.4 along b and 4.9 along c). The plasmon is given for light polarised along c, where the crystal conducts best. That polarisation's ε₁ first rises through zero at 5.20 eV, but with an ε₂ of 5.3 that is too damped to count as a plasmon. That polarisation has no plasmon up to 24 eV.", "For light polarised along c, the ε₂ of the transitions between bands is already over 1 at 0.3 eV, the lowest energy that is looked at, so no onset is given.", "At 633 nm, depending on the polarisation, it reflects 65% along a, 58% along b and 60% along c, a contrast of 7 points.", "The absorption of a small sphere of it in water has no strong, clear peak between 0.5 and 5 eV, but rises to 67 μm² per μm³ by 5 eV. The sphere's plasmon needs ε₁ near −3.5 and a small ε₂.", "From 5.58 eV to 8 eV, the highest that is looked at, ε₁ is negative for one polarisation and positive for another, and that is the widest of several such stretches. But to count as hyperbolic it has to be larger in size than ε₂ in both, and no such range is 0.05 eV wide. Within that stretch it comes nearest at 5.76 eV, where ε is 0.58 + 5.5i along a, −0.56 + 5.7i along b and 0.05 + 5.5i along c."]}, "run_times": {"this_property": ["r²SCAN single point with independent-particle optics (16 atoms, 280 k-points, 140-point k-mesh for the optics, 258 bands, k·p interpolation between the k-points): 3.9 min on 4 vCPUs (AMD EPYC)."]}}